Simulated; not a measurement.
{"property": "XPS core-level shifts at a defect", "host": "Hf₀.₅Zr₀.₅O₂ in hafnia's polar orthorhombic form, with Hf and Zr in alternate (001) planes", "formula": "HfZrO4", "space_group": "Pc", "defect": "W on a site of Hf next to Y on a site of Hf", "symbol": "W_Hf–Y_Hf(+1)", "charge": 1, "series": ["Core-level shifts of W in Hf₀.₅Zr₀.₅O₂ in hafnia's polar orthorhombic form, with Hf and Zr in alternate (001) planes", "Core-level shifts of Y in Hf₀.₅Zr₀.₅O₂ in hafnia's polar orthorhombic form, with Hf and Zr in alternate (001) planes", "Core-level shifts of the host's atoms around a guest on a site of Hf next to Y on a site of Hf in Hf₀.₅Zr₀.₅O₂ in hafnia's polar orthorhombic form, with Hf and Zr in alternate (001) planes"], "method": "Every value is calculated by DFT, and not measured, in the plane-wave PAW program VASP 6.6.1. The cell has 144 sites, on a lattice from r²SCAN in our DFT code, with one mean-value k-point, a cutoff of 410 eV and the PAW files Hf_sv_GW, O, W_sv, Y_sv and Zr_sv. The start is the lowest state of this charge in an earlier search of many sites, shapes and spins, in r²SCAN and HSE06. Its relaxation is in the meta-GGA r²SCAN, as a closed shell. That state's bonds, charges and core levels are used to choose at most three atoms, within 5.5 Å of the defect. On that structure, r²SCAN, the screened hybrid HSE06 and the GGA PBEsol give each one's binding energy as the difference of two total energies (ΔSCF), without and with a whole core hole. Its electron leaves the cell, the valence electrons relax, and the atoms and the other core electrons are held. The hole has no spin, and there is no spin–orbit coupling. Such an energy holds a constant of the PAW file, so only its shift is given, from a reference in the same supercell. Our own code aligns each cell with the perfect one by its far atoms' core levels, and takes out the potential of a charged defect's images, as Kumagai and Oba's point charges (Phys. Rev. B 89, 195205) in the crystal's calculated static permittivity. Bader charges are from critic2, with the smooth valence density summed in the whole density's basins, so they can differ from all-electron ones. The warm-ups start from neutral atoms' density, which in a charged cell draws a harmless warning from VASP's mixer (BRMIX).", "definitions": "A positive shift is to a higher binding energy. It's that between two peaks of one sample, with one Fermi level, in the limit of few defects. A defect that moves the Fermi level also moves all the peaks together, which isn't counted. A charged defect's own potential is counted, with no screening by free carriers or by a nearby defect of the other sign. The initial-state part is from the Kohn–Sham core level in the ground state, and the screening part is the rest, which is negative where the electrons screen the hole better than at the reference. The final state is the one that an SCF with a closed shell reached, and there are no satellites, widths or intensities. Few atoms lie beside a dilute defect, so a shift doesn't show that its peak could be seen. A small v is a vacancy.", "lab_check": "This method missed its lab check, whose mark was a mean miss of 25%. On 36 shifts of a host's atom with one or two known bonds changed, r²SCAN's mean miss was 0.63 eV, or 56% of the measured shifts' mean size (59% in HSE06 and 52% in PBEsol). Of the 34 that were measured at 0.3 eV or more, it gave 33 the right sign and 1 almost no shift, but it gave the smaller shift of Si–H in silicon the wrong sign. All are lines of O, C, Si, Ge or As, so no metal's line was checked, and none was measured at a lone defect in a bulk crystal. They are of the same bond at a surface, at an interface or in a film, where its strain, screening and charge differ. Our shift was too large in 13 of the 14 where our defect was charged (mostly O–H), and too small in 15 of the 22 where it was neutral. On 6 shifts between two forms of a guest, mostly in heavily doped or implanted samples, r²SCAN's mean miss was 2.55 eV (89%), with every sign right. Most of that miss is from two shifts in SiO₂ between forms of opposite charge, which it made about 2.5 times too large.", "known_error": "In our tests in r²SCAN, a cell about twice as large moved 35 shifts at 16 charged defects by a mean 0.02 eV (1.5% of their mean size) and at most 0.08, and 12 shifts at 6 neutral ones by a mean 0.04 eV (6%) and at most 0.15, at a deep defect in silicon. A cutoff of 600 eV with harder PAW files for the light elements moved 20 shifts by a mean 0.01 eV (0.7%). Like atoms' core levels in the perfect cells differ by up to 0.04 eV, and mostly by under 0.01, so a shift of under 0.1 eV means little. Searching 61 defects again, with three times the random moves, found a lower state at 7 of their 183 stable charges (4%).", "lines": [{"line": "W 4f", "atom": "W1", "which": "the defect's own W", "neighbours_in_r²SCAN": "7 O at 1.82 to 2.20 Å", "Bader_charge_in_r²SCAN_e": 3.04, "against": "the line of W_Hf(+2) in the same crystal", "shift_eV": {"r²SCAN": -0.15, "HSE06": -0.16, "PBEsol": -0.15}, "agreement_between_methods": "The three methods agree on the sign. They span 0.01 eV, or 7% of their mean size.", "parts_in_r²SCAN_eV": {"initial_state": -0.18, "screening": 0.03}, "alignment_and_images_included_in_r²SCAN_eV": -0.19, "reference_sites_in_r²SCAN": [{"neighbours": "7 O at 1.84 to 2.19 Å", "Bader_charge_e": 3.06}]}, {"line": "Y 3d", "atom": "Y2", "which": "the defect's own Y", "neighbours_in_r²SCAN": "7 O at 2.15 to 2.40 Å", "Bader_charge_in_r²SCAN_e": 2.25, "against": "the line of Y_Hf(-1) in the same crystal", "shift_eV": {"r²SCAN": 0.42, "HSE06": 0.44, "PBEsol": 0.41}, "agreement_between_methods": "The three methods agree on the sign. They span 0.03 eV, or 7% of their mean size.", "parts_in_r²SCAN_eV": {"initial_state": 0.42, "screening": 0.0}, "alignment_and_images_included_in_r²SCAN_eV": 0.26, "reference_sites_in_r²SCAN": [{"neighbours": "7 O at 2.16 to 2.35 Å", "Bader_charge_e": 2.24}]}, {"line": "O 1s", "atom": "O3", "which": "the O whose bonds the defect changes most, or one of several such, which is on or near a site of its own, 1.8 Å from the nearest part of the defect", "neighbours_in_r²SCAN": "1 W at 1.82 Å, 1 Zr at 2.36 Å and 1 Y at 2.40 Å", "Bader_charge_in_r²SCAN_e": -1.12, "against": "the line of O on the same kind of site in the perfect crystal", "shift_eV": {"r²SCAN": 1.16, "HSE06": 1.22, "PBEsol": 1.08}, "shift_from_the_mean_line_of_all_its_sites_eV": {"r²SCAN": 0.94, "HSE06": 0.98, "PBEsol": 0.85}, "agreement_between_methods": "The three methods agree on the sign. They span 0.14 eV, or 12% of their mean size.", "parts_in_r²SCAN_eV": {"initial_state": 1.55, "screening": -0.39}, "alignment_and_images_included_in_r²SCAN_eV": 0.08, "reference_sites_in_r²SCAN": [{"share": 0.25, "neighbours": "2 Hf at 2.12 to 2.24 Å and 2 Zr at 2.15 to 2.26 Å", "Bader_charge_e": -1.34, "shift_from_the_mean_eV": 0.21}, {"share": 0.25, "neighbours": "2 Hf at 2.13 to 2.25 Å and 2 Zr at 2.13 to 2.26 Å", "Bader_charge_e": -1.34, "shift_from_the_mean_eV": 0.23}, {"is_this_atom's": true, "share": 0.25, "neighbours": "2 Hf at 2.04 to 2.13 Å and 1 Zr at 2.17 Å", "Bader_charge_e": -1.32, "shift_from_the_mean_eV": -0.22}, {"share": 0.25, "neighbours": "2 Zr at 2.04 to 2.16 Å and 1 Hf at 2.13 Å", "Bader_charge_e": -1.32, "shift_from_the_mean_eV": -0.22}]}], "structure_in_r²SCAN": {"shape": "One W lies on a 7-fold site of Hf, with 7 O at 1.82 to 2.20 Å. One Y lies on a 7-fold site of Hf, with 7 O at 2.15 to 2.40 Å. Those two atoms are 3.84 Å apart.", "largest_force_eV_per_Å": 0.04, "triplet_above_the_closed_shell_at_this_structure_and_k_point_eV": 3.27, "nearest_and_most_shifted_atoms": {"columns": "atom, x, y and z (Å from the defect's middle), Bader charge (e), and initial-state shift (eV; O 1s, W 4f, Y 3d and Zr 3d) from its own site in the perfect crystal, or for one of the defect's own atoms from its reference", "rows": ["W1 1.369 -1.346 -0.028 +3.04 -0.18", "Y2 -1.369 1.346 0.028 +2.25 +0.42", "O3 0.563 0.128 -0.715 -1.12 +1.55", "O4 2.281 -2.603 -1.212 -1.23 +1.05", "O5 1.817 -0.379 1.628 -1.23 +0.83", "O6 0.088 -2.268 1.157 -1.25 +0.89", "O7 3.060 -0.402 -0.634 -1.25 +0.70", "O8 -2.231 -0.424 -0.831 -1.33 -0.18", "O9 2.605 -2.665 1.206 -1.31 +0.42", "O10 -2.754 2.436 1.326 -1.34 -0.10", "O11 -0.204 -2.285 -1.255 -1.29 +0.36", "O12 -0.723 0.357 1.957 -1.32 -0.07", "O13 -0.147 2.714 -1.321 -1.36 -0.02", "O14 -2.946 2.427 -1.310 -1.34 -0.06", "O15 -0.008 2.771 1.302 -1.34 -0.05", "O16 -3.379 -0.280 1.735 -1.33 +0.14", "Zr17 0.999 1.382 2.550 +2.68 +0.24"]}, "references": {"W_Hf(+2)": "One W lies on a 7-fold site of Hf, with 7 O at 1.84 to 2.19 Å.", "Y_Hf(-1)": "One Y lies on a 7-fold site of Hf, with 7 O at 2.16 to 2.35 Å."}, "primitive_cell_Å": ["0.0000 5.0511 0.0000", "-0.0077 0.0000 5.0781", "5.2654 0.0000 -0.0080"], "supercell_matrix": [[-2, 1, -1], [1, -2, -1], [-1, -2, 1]], "nearest_image_Å": 12.5}, "run_times": ["r²SCAN relaxation in VASP, with core levels and a triplet's single point, 3 runs (144 atoms): 915 to 1,136 s each on 16 vCPUs (AMD EPYC, Intel Xeon).", "r²SCAN relaxation of the perfect cell in VASP, with core levels (144 atoms): 748 s on 16 vCPUs (AMD EPYC).", "r²SCAN single point in VASP, and its Bader charges in critic2, 4 runs (144 atoms): 177 to 316 s each on 16 vCPUs (AMD EPYC, Intel Xeon).", "r²SCAN single points without a core hole and with each, in VASP, from a semilocal warm-up, 4 runs (144 atoms): 664 to 1,254 s each on 16 vCPUs (AMD EPYC).", "HSE06 single point without a core hole, in VASP, from a semilocal warm-up, 4 runs (144 atoms): 1,250 to 1,587 s each on 16 vCPUs (AMD EPYC, Intel Xeon).", "HSE06 single point with a core hole, in VASP, from a semilocal warm-up, 9 runs (144 atoms): 953 to 1,484 s each on 16 vCPUs (AMD EPYC, Intel Xeon).", "PBEsol single points without a core hole and with each, in VASP, from a semilocal warm-up, 4 runs (144 atoms): 350 to 793 s each on 16 vCPUs (AMD EPYC, Intel Xeon).", "PBEsol single point without a core hole, in VASP, from a semilocal warm-up (144 atoms): 122 s on 16 vCPUs (AMD EPYC)."]}